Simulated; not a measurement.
{"formula": "Mg2PdCu", "space_group": "P4/mmm", "property": "Bader charges", "method": {"name": "r²SCAN, with Bader's analysis of the density", "program": "our DFT code", "known_error": "In our tests on over 100 crystals, our DFT code's and VASP's mean charges of an element differed by 0.01 e in the median, and by about 0.3 e at most, in perchlorates, where our DFT code's match a calculation with all the electrons."}, "notes": ["A Bader charge is not an oxidation state: in a salt it's usually smaller, and in an alloy it also counts how the atoms share the space.", "Our own script averages the atoms' charges, and gives any maximum of the density on a bond between two like atoms of a non-metal or metalloid to those atoms.", "Electrons between the atoms, as in an electride, count as an atom's unless the density has a maximum there."], "values": {"mean_charges_e": {"Mg": 1.57, "Pd": -1.87, "Cu": -1.27}, "mean_basin_volumes_Å3": {"Mg": 5.7, "Pd": 27.8, "Cu": 22.8}}, "structure": {"cell": {"a": 4.438, "c": 3.15}, "sites": [["Mg", "2e", 0, 0.5, 0.5], ["Pd", "1a", 0, 0, 0], ["Cu", "1c", 0.5, 0.5, 0]], "relaxed_in": "r²SCAN", "starting_structure": "a calculated one from the Alexandria database"}, "ground_state": {"method": "r²SCAN", "program": "our DFT code", "energy_above_hull_meV_per_atom": 36, "magnetic_order": "none"}, "run_times": {"this_property": ["Our DFT code, r²SCAN single point with Bader charges (4 atoms, 3,328 k-points): 38 s on 4 vCPUs (Intel Xeon)."]}}